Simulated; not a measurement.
{"formula": "CaTiSiO5", "space_group": "C2/c", "property": "point defect", "of": {"defect": "P on Si's site"}, "method": {"name": "HSE06 supercell at one k-point, with the atoms held where r²SCAN left them after a search in PBEsol, and corrected for its size", "program": "VASP 6.6.1, with our DFT code for the band gap and the permittivities, and pydefect 0.10.1 for the correction"}, "notes": ["Charges from +1 to −1 were calculated, in a supercell of 80 atoms whose images lie 9.9 Å apart. There, at one mean-value k-point, away from Γ, VASP relaxed eleven defect structures with PBEsol, and then, with r²SCAN, the best at each charge that the defect held. A relaxation stops, often at its first step in the second functional, once it is predicted to gain under 4 meV more in the first or 8 meV in the second, and that gain is counted. One that runs out of steps may have up to 50 meV left. The size correction (after Kumagai and Oba) uses a static permittivity of 13 to 191 by axis.", "Only the nearest neighbours are listed, so longer bonds may be left out.", "In such a compound of Ti, HSE06's gap may be too wide as well as too narrow, and the levels' depths err with it.", "The remaining notes are on the crystal's structure and ground state.", "A measured crystal that otherwise matches it is reported with a distortion to a lower symmetry, which the calculated one lacks.", "In a wide-gap oxide of Ti, V, Nb, Ta, Mo or W, the gap in r²SCAN is typically 0 to 15% below the measured edge of absorption, by our tests."], "structure": {"cell": {"a": 6.574, "b": 8.697, "c": 7.038, "beta": 113.81}, "sites": [["Ca", "4e", 0, 0.3296, 0.25], ["Ti", "4a", 0, 0, 0], ["Si", "4e", 0, 0.681, 0.25], ["O", "4e", 0, 0.0702, 0.25], ["O", "8f", 0.1013, 0.2125, 0.6169], ["O", "8f", 0.1853, 0.4352, 0.9102]], "relaxed_in": "r²SCAN", "starting_structure": "a calculated one from the Materials Project"}, "values": {"host_band_gap_eV": 4.69, "stable_charges": [1, 0], "further_charges_may_be_stable": true, "transition_levels": [{"charges": "+1/0", "above_valence_band_eV": 4.11, "below_conduction_band_eV": 0.58}]}, "ground_state": {"method": "r²SCAN", "program": "our DFT code", "energy_above_hull_meV_per_atom": 0, "magnetic_order": "none"}, "notes_on_the_results": {"notes": ["VASP then ran HSE06 on two of the defect's structures and on the perfect cell, with the atoms held. Those are the states that were stable in r²SCAN or might become so, and the hybrid hasn't tested any other charge. The valence-band top is the perfect cell's highest level, moved by r²SCAN's step from its k-point to the true top, and the gap of 4.7 eV is HSE06's by our DFT code.", "As the Fermi level rises through the gap, the defect's charge goes from +1 to 0. (+1/0) lies 4.11 eV above the valence-band top and 0.58 eV below the conduction-band bottom. No negative state was found to be stable in the gap (but no starting structure put a second electron into the first one's distortion).", "Counting from the valence-band top, the study from r²SCAN's energies, in the same gap, has (+1/0) at 3.90 eV. That study's energy at a charge of 0 isn't plain r²SCAN's, whose self-interaction tends to spread a carrier. The trapped electron's energy is taken from its orbital, as calculated in the same structure without that carrier.", "At a charge of +1, it has 4 O at 1.55 Å, where Si had 4 O at 1.64 Å. At a charge of 0, with one unpaired electron and 92% of the atoms' spin on one Ti, it has 4 O at 1.54 Å, where Si had 4 O at 1.64 Å.", "With self-interaction taken out, the study in r²SCAN traps an electron 0.79 eV from the conduction-band bottom, at a charge of 0. Methods can differ by half an eV or more on such a carrier, even on one structure."], "on_the_method": {"known_error": "Twenty donors' levels were 0.13 eV from measured ones on average, but the eight deeper than 0.1 eV were 0.3 off and the worst 1.2."}}, "run_times": {"this_property": ["Our DFT code, r²SCAN single point (16 atoms, 48 k-points): 8 s on 4 vCPUs (AMD EPYC).", "Our DFT code, HSE06 single point with band energies (16 atoms, 30 k-points, bands at 5 k-points): 61 s on 16 vCPUs (AMD EPYC).", "Our DFT code, r²SCAN single point with band energies (16 atoms, 120 k-points, bands at 4 k-points): 12 s on 4 vCPUs (AMD EPYC).", "Our DFT code, r²SCAN DFPT Γ-point phonons, permittivity and Born charges with their ground state (16 atoms, 48 k-points, further k-points of its own for the field's response): 27 s on 16 vCPUs (AMD EPYC).", "Our DFT code, r²SCAN DFPT Γ-point phonons with their ground state (16 atoms, 245 k-points): 56 s on 16 vCPUs (AMD EPYC).", "pydefect, finite-size charge corrections, 16 runs: 2 to 5 s each on 4 vCPUs (AMD EPYC), summing to 63 s.", "Its runs, timed or not, include those on the perfect crystal, and the semilocal search for the defect's structures."]}}